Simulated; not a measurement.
{"formula": "Ca2YNbO6", "space_group": "C2/m", "property": "relaxed structure and formation energy", "method": {"name": "r²SCAN", "program": "dft", "known_error": "On oxides and halides in our tests, it missed measured formation enthalpies by 0.07 eV per atom and volumes by 1% on average. Its competing phases and elements may have used any of our builds. Put on one zero, their energies agreed within 0.13 meV per atom in nine of ten, but about one magnetic run in fifty ended in another state."}, "notes": ["A learned potential took the relaxation's first steps, and DFT finished it. No distortion of lower symmetry was looked for, except any that an order of spins or orbitals brings, so the crystal may be unstable against one.", "The hull is built from a list of measured and predicted phases of these elements, in the same method. Most of those were relaxed by a learned potential and then loosely by DFT, which in a few left the potential's cell as it was.", "In our tests the cohesive energies of 22 transition metals missed by 0.4 eV per atom on average, and a compound carries its elements' errors in proportion.", "A label such as O1 counts that element's sites, in the structure's order.", "The formation energy is relative to fcc Ca, hcp Y (ferromagnetic in r²SCAN, unlike the real metal; the moments lower that metal by about 40 meV per Y atom), bcc Nb and O₂ molecules.", "In a wide-gap oxide of Ti, V, Nb, Ta, Mo or W, the gap in r²SCAN is typically 0 to 15% below the measured edge of absorption, by our tests."], "structure": {"cell": {"a": 9.787, "b": 5.775, "c": 5.695, "beta": 124.26}, "sites": [["Ca", "4i", 0.2479, 0, 0.7188], ["Y", "2a", 0, 0, 0], ["Nb", "2d", 0, 0.5, 0.5], ["O", "4i", 0.2697, 0, 0.1468], ["O", "8j", 0.0693, 0.2605, 0.336]], "relaxed_in": "r²SCAN", "before_relaxation": {"source": "a calculated one from the Alexandria database", "space_group": "C2/m", "cell": {"a": 9.899, "b": 5.853, "c": 5.742, "beta": 124.2}, "sites": [["Ca", "4i", 0.2484, 0, 0.717], ["Y", "2a", 0, 0, 0], ["Nb", "2d", 0, 0.5, 0.5], ["O", "4i", 0.2692, 0, 0.1433], ["O", "8j", 0.0705, 0.26, 0.3362]]}}, "values": {"formation_energy_eV_per_atom": -3.359, "energy_above_hull_meV_per_atom": 41, "cohesive_energy_eV_per_atom": 6.54, "band_gap_eV": 3.78, "gap_is_direct": true, "least_direct_gap_eV": 3.78, "density_g_per_cm3": 4.47, "volume_Å3_per_atom": 13.3, "magnetic_order": "none", "dimensions_of_bonding": 3, "is_polar": false, "nearest_neighbours_Å": {"Nb–O": 1.99, "Y–O": 2.22, "Ca–O": 2.32}, "neighbours": {"Ca": "7 O (5 at 2.32 to 2.42 and 2 at 3.02 Å) [3 more O at 3.30 to 3.38 Å]", "Y": "6 O (4 at 2.22 and 2 at 2.28 Å) [YO₆ octahedron, angles 85 to 95°]", "Nb": "6 O (4 at 1.99 and 2 at 2.01 Å) [NbO₆ octahedron]", "O1": "1 Nb at 2.01 Å, 1 Y at 2.28 Å and 3 Ca (1 at 2.32 and 2 at 3.02 Å)", "O2": "1 Nb at 1.99 Å, 1 Y at 2.22 Å and 2 Ca at 2.40 and 2.42 Å"}, "shortest_distances_of_other_pairs_Å": {"Ca–Nb": 3.33, "Ca–Y": 3.39, "Ca–Ca": 3.83}, "lowest_mixture_of_other_formulas": [{"formula": "Ca4Nb2O9", "space_group": "P2_1/c", "share_of_atoms": 0.75, "formation_energy_eV_per_atom": -3.243, "structure_is_from": "the Materials Project"}, {"formula": "Y2O3", "space_group": "Ia-3", "share_of_atoms": 0.25, "formation_energy_eV_per_atom": -3.871, "structure_is_from": "the Materials Project"}], "energy_above_that_mixture_meV_per_atom": 41}, "notes_on_the_results": {"notes": ["Through its 7 O, Ca shares edges with 4 Ca, 3 Y and 3 Nb, and corners with 2 Ca, 1 Y and 1 Nb. Through its 6 O, Y shares edges with 6 Ca, and corners with 2 Ca and 6 Nb. Through its 6 O, Nb shares edges with 6 Ca, and corners with 2 Ca and 6 Y.", "Another structure of this formula, one from the Materials Project in space group P2_1/c, lies 31 meV per atom below the crystal. That structure has a formation energy of −3.391 eV per atom and 13.1 Å³ per atom, and is listed with 20 atoms in its primitive cell. On its own mesh of k-points, that structure's gap is 4.0 eV in r²SCAN.", "No moments survive from a start with parallel spins.", "The band gap is direct, at Γ."]}, "run_times": {"relaxation_and_ground_state": ["The learned potential PET-MAD, first guess at the structure, which DFT may not use (10 atoms): 12 s on 4 vCPUs (AMD EPYC).", "r²SCAN single point, 2 runs (10 atoms): 10 s (4×4×4 k-mesh, spin-polarised) and 20 s (300 k-points) on 4 vCPUs.", "r²SCAN relaxation (10 atoms, 4×4×4 k-mesh, 5 steps): 12 s on 4 vCPUs (AMD EPYC).", "r²SCAN single point with band energies, 2 runs (10 atoms, 4×4×4 k-mesh): 7 s (bands at 5 k-points) and 14 s (bands at 144 k-points) on 4 vCPUs.", "Together these used 5.0 vCPU-minutes."]}}